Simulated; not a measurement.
{"formula": "Cu2TiTe3", "space_group": "C2/m", "property": "point defect", "of": {"defect": "interstitial Ti"}, "method": {"name": "r²SCAN supercell at one k-point, searched from several starting structures in PBEsol, corrected for its size, and set against HSE06's band edges", "program": "VASP 6.6.1, with our DFT code for the band edges and the permittivity, and pydefect 0.10.1 for the correction", "known_error": "This sort of defect wasn't checked systematically, but donors' levels deeper than 0.1 eV were 0.4 eV from measured ones on average, and anion vacancies' 0.6 eV; formation energies were 0.5 eV off for Schottky and Frenkel pairs, nearly all in halides, and a like calculation of neutral oxygen vacancies was 0.8 eV off; those tests had no host whose gap r²SCAN closes."}, "notes": ["Charges from +4 to 0 were calculated, in a supercell of 48 atoms whose images lie 10.8 Å apart. There, at one mean-value k-point, away from Γ, VASP relaxed 21 defect structures with PBEsol, and then, with r²SCAN, the best at each charge that the defect held. A relaxation stops, often at its first step in the second functional, once it is predicted to gain under 4 meV more in the first or 8 meV in the second, and that gain is counted. One that runs out of steps may have up to 50 meV left. The size correction (after Kumagai and Oba) uses a static permittivity of 14 to 35 by axis, from our DFT code's perturbation theory with r²SCAN. That functional gives this crystal next to no gap, so the permittivity is a rough one, from a coarse k-mesh that avoids the points of high symmetry.", "The remaining notes are on the crystal's structure and ground state.", "r²SCAN puts Cu's and Ag's filled d levels too high, so such a compound's gap is typically 0.6 to 1.1 eV too narrow, and can close."], "caution": "Some of these results are doubtful; see the notes after them.", "values": {"host_band_gap_eV": 0.4, "stable_charges": [2, 1, 0], "further_charges_may_be_stable": true, "transition_levels": [{"charges": "+2/+1", "above_valence_band_eV": 0.12, "below_conduction_band_eV": 0.27}, {"charges": "+1/0", "above_valence_band_eV": 0.26, "below_conduction_band_eV": 0.14}], "formation_energy_with_fermi_level_at_valence_band_top_eV": {"+3": 0.86, "+2": 0.68, "+1": 0.81, "0": 1.07}, "formation_energy_with_fermi_level_in_mid_gap_eV": 1.01, "growth_for_these_energies": {"favours_the_defect": "most", "chemical_potentials_from_elements_at_0_K_eV": {"Ti": -1.55}, "in_equilibrium_with": ["elemental Cu", "solid TiTe₂ from the Materials Project"]}, "opposite_growth": {"chemical_potentials_from_elements_at_0_K_eV": {"Ti": -2.51}, "in_equilibrium_with": ["elemental Te", "solid Cu₃TiTe₄ from OQMD"], "adds_to_formation_energy_eV": 0.96}, "unpaired_electrons": {"+2": 2, "+1": 3, "0": 4}}, "structure": {"cell": {"a": 19.987, "b": 4.003, "c": 7.179, "beta": 97.69}, "sites": [["Cu", "4i", 0.0456, 0, 0.1521], ["Cu", "4i", 0.2852, 0, 0.575], ["Ti", "4i", 0.3537, 0, 0.9393], ["Te", "4i", 0.0859, 0, 0.8317], ["Te", "4i", 0.2481, 0, 0.2117], ["Te", "4i", 0.4158, 0, 0.6369]], "relaxed_in": "r²SCAN", "starting_structure": "a measured one from the Crystallography Open Database"}, "ground_state": {"method": "r²SCAN", "program": "our DFT code", "energy_above_hull_meV_per_atom": 0, "magnetic_order": "none"}, "notes_on_the_results": {"notes": ["Aligned by the mean electrostatic potential, HSE06's valence-band top lies 0.25 eV below r²SCAN's, and its conduction-band bottom 0.11 eV above r²SCAN's, whose gap is 0.04 eV with the supercell's settings. Since its bands meet or nearly do, r²SCAN's edges needn't be the same states as HSE06's, so whatever rests on them is rough. Spin–orbit coupling is left out, and may narrow that gap by up to a few tenths of an eV. Unless it is said below, a deep level stays put while those edges move, so its depth changes by that edge's shift.", "At a charge of +2, with two unpaired electrons and 48% of the atoms' spin on one Ti, it has 6 Te at 2.80 to 2.89 Å and 2 Cu at 2.82 Å. At a charge of +1, with three unpaired electrons, it has 6 Te at 2.80 to 2.89 Å and 2 Cu at 2.82 Å. At a charge of 0, with four unpaired electrons and 61% of the atoms' spin on five Ti, it has 6 Te at 2.80 to 2.88 Å and 2 Cu at 2.82 Å.", "From its element at 0 K, whatever else that would form, it costs 1.55 eV less.", "Where Ti has a partly filled d or f shell, its levels are less sure, since r²SCAN misplaces such a shell. No run was made at a negative charge, since the search stops where PBEsol shows no level of the defect's own for more electrons, so such a state isn't ruled out. That near the valence-band top, and at so high a charge, (+2/+1) may not lie in the gap at all, given the error of the correction for the cell's size.", "With the Fermi level at the valence-band top, the formation energy is 2.03 eV at a charge of +4. By these runs that charge is never stable, and in a larger cell the defect may not keep it.", "At a charge of +3, where it isn't stable, the last carriers may be the band's own, which only so small a cell holds near the defect. The level (+2/+1) lies inside r²SCAN's own valence band, and would leave the gap if it moved with that edge to HSE06's. The charge +1 is stable by only 0.07 eV, which is within this method's error, so it may not be stable at all. Each charge's spin was chosen at a k-point that splits degenerate levels, and in PBEsol unless another came close there, so a higher one may be the true one. Only its likeliest places were calculated, so a lower one may have been missed. Only the nearest neighbours are listed, so longer bonds may be left out.", "The remaining notes are on the crystal's structure and ground state.", "Spin–orbit coupling takes the ground state's density of states at the Fermi level from 0.03 to 0.06 per eV per atom."]}, "run_times": {"this_property": ["Our DFT code, r²SCAN single point (12 atoms, 36 k-points): 7 s on 4 vCPUs (Intel Xeon 6975P-C).", "Our DFT code, HSE06 single point with band energies, 4 runs (12 atoms, 64 k-points): from 3.5 min (bands at 11 k-points) to 7.4 min (bands at 9 k-points) on 16 vCPUs, summing to 22 min.", "Our DFT code, HSE06 single point (12 atoms, 64 k-points): 2.6 min on 16 vCPUs (AMD EPYC).", "Our DFT code, r²SCAN single point with band energies (12 atoms, 80 k-points, bands at 4 k-points): 19 s on 4 vCPUs (AMD EPYC).", "Our DFT code, r²SCAN DFPT permittivity and Born charges with their ground state (12 atoms, 36 k-points): 3.2 min on 16 vCPUs (AMD EPYC).", "Our DFT code, r²SCAN DFPT Γ-point phonons with their ground state (12 atoms, 36 k-points): 15 min on 16 vCPUs (AMD EPYC).", "pydefect, finite-size charge corrections, 19 runs: 2 to 3 s each on 4 vCPUs, summing to 44 s.", "Its runs, timed or not, include those on the perfect crystal, and any on an element, but not those behind its hull of competing phases."]}}